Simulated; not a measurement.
{"material": "amorphous Hf₀.₉P₀.₁O₂.₀₅ on 3C-SiC", "family": "amorphous insulators on silicon, germanium and other cubic channels", "design": {"channel": "3C-SiC", "host": "Hf", "guest": "P", "share": 0.1, "nitrogen": 0}, "what": "one periodic stack of amorphous Hf₀.₉P₀.₁O₂.₀₅ and 3C-SiC(001), with two interfaces", "formula": "Hf23C60O71P2Si70", "method": "A stack is periodic, with two abrupt interfaces on 3C-SiC(001), and has no native oxide, interlayer, hydrogen or fixed charge. Both of the channel's faces end in Si. The insulator has just enough extra anions to take the electrons of the faces' cut bonds. The insulator was melted and quenched between the faces by the learned potential PET-MAD, with every mass set to 25 u, under restraints that keep the channel whole, its back bonds free of anions, the anions apart and the film unpolarised. Then r²SCAN relaxed it for up to about eight steps at one k-point, with the channel's inner planes held, and lined up the two sides by the potentials at their atoms. The insulator's edges are medians over 6 cells of the glass alone, which PET-MAD quenched and r²SCAN relaxed. They are from PBE0 with 1/ε∞ of exact exchange, in one snapshot of PET-MAD's zero-point and 300 K vibrations. The channel's edges are HSE06's at r²SCAN's lattice, with the valence edge raised as spin–orbit coupling raises r²SCAN's. The code is our DFT code, but for the channel's lattice and spin–orbit shift and the glass's ε∞, which are VASP's.", "check_against_measurements": {"summary": "This method failed its check, against internal photoemission from one group on 12 channels and photoemission from seven groups on silicon. Between channels, a change in the insulator's conduction edge over the channel's valence edge was 0.68 eV off (root mean square), where 0.5 was allowed and predicting no change gives 0.70. A change of insulator was 0.69 eV off for electrons, against 0.64, and 0.87 for holes, against 0.92. Without silica, both were about twice as far off as predicting no change. Against internal photoemission, the conduction edges of insulators other than silica lay 0.5 eV too low on silicon, on average, and 0.5 eV too high on germanium. Barriers for holes were 0.7 eV too high on average, and Al₂O₃'s and HfO₂'s on silicon 0.9 to 2.3 eV too high. Nine of the alloy channels weren't compared, SiGe among them. The channel's gap, which the barrier for electrons subtracts, is unchecked, as are the density, the permittivity and the bonds.", "properties": {}}, "caveats": ["The potential feels no long-range field, and it sets where the ions near the interface end up, and so the interface's dipole. Melting eight pairs again in r²SCAN moved their mean barriers by up to 0.7 eV, and the standard errors leave that out.", "A stack has a gap if r²SCAN gives it over 0.3 eV at its one k-point. The others are averaged in, and the mean is unsound if they are the majority.", "By our own rule, a cell is partly crystallised if its cations' strongest Bragg peak is over half a perfect crystal's. Glassy ones have 0.15 to 0.4 of it, and some lie between.", "The hybrid's gaps of these glasses can miss those of real films by about 2 eV either way. Silica's is 9.9 eV against a measured 8.9 (Afanas'ev and Stesmans, 2000)."], "this_stack": {"electron_barrier_ev": 2.2, "hole_barrier_ev": 1.977, "r2scan_gap_at_one_k_point_ev": 2.543}, "mean_of_all_stacks": {"electron_barrier_ev": 2.408, "hole_barrier_ev": 1.769, "percent_with_a_gap": 100.0}, "partly_crystallised": false, "strongest_bragg_peak_of_the_cations": 0.362, "mean_atom_of_the_channel_faces": {"bonds_to_insulator_anions": 2.0, "bonds_to_insulator_cations": 0.0, "bonds_along_the_face": 0.0, "share_with_under_four_bonds": 0.0}, "largest_force_left_ev_angstrom": 0.05, "quench_ps": 13.8, "structure_from_learned_potential": {"lattice_angstrom": [[8.708, 4.354, 0.0], [-4.354, 8.708, 0.0], [0.0, 0.0, 31.593]], "sites_fractional": [["Si", 0.9793, 0.9915, 0.4095], ["Si", 0.2588, 0.0991, 0.4187], ["Si", 0.185, 0.3959, 0.4081], ["Si", 0.4787, 0.4893, 0.4161], ["Si", 0.4024, 0.8025, 0.4128], ["Si", 0.6944, 0.8989, 0.412], ["Si", 0.6199, 0.2101, 0.4155], ["Si", 0.9049, 0.3045, 0.4103], ["Si", 0.8296, 0.6172, 0.4154], ["Si", 0.115, 0.7053, 0.4098], ["C", 0.2429, 0.2433, 0.3787], ["C", 0.3455, 0.9576, 0.3828], ["C", 0.4526, 0.647, 0.3814], ["C", 0.5513, 0.3523, 0.3805], ["C", 0.6487, 0.0545, 0.3802], ["C", 0.7536, 0.7511, 0.3789], ["C", 0.8528, 0.4585, 0.3796], ["C", 0.9454, 0.1494, 0.3774], ["C", 0.0491, 0.8495, 0.3766], ["C", 0.152, 0.5512, 0.3766], ["Si", 0.0964, 0.1971, 0.3433], ["Si", 0.2001, 0.9028, 0.3445], ["Si", 0.3033, 0.5995, 0.3439], ["Si", 0.3999, 0.2968, 0.3454], ["Si", 0.4973, 0.0046, 0.3462], ["Si", 0.6028, 0.6975, 0.3454], ["Si", 0.7004, 0.4044, 0.3453], ["Si", 0.7962, 0.1001, 0.3438], ["Si", 0.8995, 0.7994, 0.3432], ["Si", 0.9999, 0.5023, 0.3434], ["C", 0.15, 0.05, 0.3101], ["C", 0.45, 0.15, 0.3101], ["C", 0.35, 0.45, 0.3101], ["C", 0.65, 0.55, 0.3101], ["C", 0.55, 0.85, 0.3101], ["C", 0.85, 0.95, 0.3101], ["C", 0.75, 0.25, 0.3101], ["C", 0.05, 0.35, 0.3101], ["C", 0.95, 0.65, 0.3101], ["C", 0.25, 0.75, 0.3101], ["Si", 0.0, 0.0, 0.2756], ["Si", 0.3, 0.1, 0.2756], ["Si", 0.2, 0.4, 0.2756], ["Si", 0.5, 0.5, 0.2756], ["Si", 0.4, 0.8, 0.2756], ["Si", 0.7, 0.9, 0.2756], ["Si", 0.6, 0.2, 0.2756], ["Si", 0.9, 0.3, 0.2756], ["Si", 0.8, 0.6, 0.2756], ["Si", 0.1, 0.7, 0.2756], ["C", 0.25, 0.25, 0.2412], ["C", 0.35, 0.95, 0.2412], ["C", 0.45, 0.65, 0.2412], ["C", 0.55, 0.35, 0.2412], ["C", 0.65, 0.05, 0.2412], ["C", 0.75, 0.75, 0.2412], ["C", 0.85, 0.45, 0.2412], ["C", 0.95, 0.15, 0.2412], ["C", 0.05, 0.85, 0.2412], ["C", 0.15, 0.55, 0.2412], ["Si", 0.1, 0.2, 0.2067], ["Si", 0.2, 0.9, 0.2067], ["Si", 0.3, 0.6, 0.2067], ["Si", 0.4, 0.3, 0.2067], ["Si", 0.5, 1.0, 0.2067], ["Si", 0.6, 0.7, 0.2067], ["Si", 0.7, 0.4, 0.2067], ["Si", 0.8, 0.1, 0.2067], ["Si", 0.9, 0.8, 0.2067], ["Si", 1.0, 0.5, 0.2067], ["C", 0.15, 0.05, 0.1723], ["C", 0.45, 0.15, 0.1723], ["C", 0.35, 0.45, 0.1723], ["C", 0.65, 0.55, 0.1723], ["C", 0.55, 0.85, 0.1723], ["C", 0.85, 0.95, 0.1723], ["C", 0.75, 0.25, 0.1723], ["C", 0.05, 0.35, 0.1723], ["C", 0.95, 0.65, 0.1723], ["C", 0.25, 0.75, 0.1723], ["Si", 0.0, 0.0, 0.1378], ["Si", 0.3, 0.1, 0.1378], ["Si", 0.2, 0.4, 0.1378], ["Si", 0.5, 0.5, 0.1378], ["Si", 0.4, 0.8, 0.1378], ["Si", 0.7, 0.9, 0.1378], ["Si", 0.6, 0.2, 0.1378], ["Si", 0.9, 0.3, 0.1378], ["Si", 0.8, 0.6, 0.1378], ["Si", 0.1, 0.7, 0.1378], ["C", 0.25, 0.25, 0.1034], ["C", 0.35, 0.95, 0.1034], ["C", 0.45, 0.65, 0.1034], ["C", 0.55, 0.35, 0.1034], ["C", 0.65, 0.05, 0.1034], ["C", 0.75, 0.75, 0.1034], ["C", 0.85, 0.45, 0.1034], ["C", 0.95, 0.15, 0.1034], ["C", 0.05, 0.85, 0.1034], ["C", 0.15, 0.55, 0.1034], ["Si", 0.1007, 0.2014, 0.0692], ["Si", 0.1993, 0.8986, 0.0691], ["Si", 0.2951, 0.5966, 0.0663], ["Si", 0.3987, 0.298, 0.0678], ["Si", 0.5018, 0.997, 0.0694], ["Si", 0.6001, 0.6988, 0.0688], ["Si", 0.6997, 0.4011, 0.0688], ["Si", 0.7986, 0.1034, 0.0691], ["Si", 0.8992, 0.8031, 0.0689], ["Si", 0.0032, 0.5028, 0.0672], ["C", 0.1507, 0.0505, 0.0358], ["C", 0.454, 0.1446, 0.0351], ["C", 0.3431, 0.4435, 0.0297], ["C", 0.6495, 0.5493, 0.0335], ["C", 0.5505, 0.8473, 0.0342], ["C", 0.8474, 0.9555, 0.035], ["C", 0.75, 0.2539, 0.0336], ["C", 0.0526, 0.3492, 0.0328], ["C", 0.9506, 0.6571, 0.0331], ["C", 0.2453, 0.7501, 0.0324], ["Si", 0.9952, 0.0183, 0.0022], ["Si", 0.3077, 0.0797, 0.0024], ["Si", 0.1993, 0.3595, 0.9921], ["Si", 0.4994, 0.4957, 0.9995], ["Si", 0.4015, 0.7919, 0.0004], ["Si", 0.6997, 0.902, 0.0008], ["Si", 0.6002, 0.1987, 0.0005], ["Si", 0.8998, 0.3074, 0.0001], ["Si", 0.7993, 0.6062, 0.0006], ["Si", 0.0878, 0.7328, 0.9959], ["O", 0.9014, 0.4318, 0.5059], ["O", 0.0638, 0.2242, 0.5486], ["O", 0.9988, 0.653, 0.5723], ["Hf", 0.4506, 0.0402, 0.6697], ["O", 0.3555, 0.699, 0.724], ["O", 0.0808, 0.3404, 0.8124], ["Hf", 0.0283, 0.521, 0.9087], ["O", 0.2376, 0.4206, 0.5153], ["O", 0.4383, 0.8148, 0.6524], ["O", 0.8398, 0.9464, 0.4362], ["O", 0.5355, 0.4324, 0.7298], ["O", 0.2718, 0.9514, 0.7033], ["O", 0.9705, 0.9173, 0.8342], ["O", 0.6502, 0.0501, 0.9764], ["O", 0.9248, 0.0838, 0.6393], ["Hf", 0.0544, 0.4288, 0.5442], ["Hf", 0.2877, 0.339, 0.6599], ["O", 0.7758, 0.202, 0.7876], ["O", 0.9711, 0.0288, 0.7279], ["O", 0.9296, 0.4113, 0.5976], ["O", 0.5724, 0.3498, 0.5358], ["Hf", 0.7327, 0.4645, 0.7209], ["Hf", 0.7401, 0.0787, 0.7396], ["O", 0.0713, 0.7289, 0.7191], ["O", 0.7366, 0.6119, 0.4562], ["O", 0.7498, 0.7537, 0.9763], ["O", 0.7135, 0.5073, 0.7907], ["O", 0.0485, 0.3476, 0.4349], ["Hf", 0.8835, 0.2917, 0.6477], ["Hf", 0.7092, 0.489, 0.5071], ["O", 0.3375, 0.4117, 0.8127], ["O", 0.6526, 0.5604, 0.6481], ["Hf", 0.0951, 0.0575, 0.6754], ["O", 0.9592, 0.7135, 0.8864], ["Hf", 0.8661, 0.3709, 0.8116], ["O", 0.4519, 0.6457, 0.9757], ["O", 0.5192, 0.1912, 0.4541], ["Hf", 0.1975, 0.1062, 0.5243], ["O", 0.3549, 0.9383, 0.9761], ["Hf", 0.4081, 0.3249, 0.4949], ["O", 0.2029, 0.9056, 0.7857], ["Hf", 0.242, 0.7501, 0.6712], ["P", 0.1858, 0.4552, 0.8187], ["O", 0.9219, 0.6963, 0.8047], ["O", 0.7818, 0.8952, 0.7658], ["Hf", 0.8215, 0.5892, 0.609], ["O", 0.7637, 0.2584, 0.6998], ["O", 0.696, 0.6781, 0.7244], ["Hf", 0.0749, 0.5186, 0.7174], ["O", 0.8469, 0.952, 0.564], ["O", 0.0405, 0.8837, 0.9755], ["Hf", 0.3767, 0.8749, 0.7592], ["P", 0.9015, 0.7836, 0.8481], ["O", 0.5168, 0.0197, 0.7377], ["O", 0.1506, 0.9197, 0.5407], ["O", 0.0776, 0.2771, 0.6749], ["O", 0.7908, 0.7911, 0.6287], ["O", 0.2563, 0.751, 0.4363], ["O", 0.279, 0.1672, 0.4666], ["Hf", 0.6956, 0.7151, 0.7906], ["O", 0.7423, 0.7901, 0.8495], ["O", 0.479, 0.2451, 0.6632], ["O", 0.1055, 0.646, 0.9544], ["O", 0.8552, 0.4598, 0.9738], ["O", 0.9807, 0.659, 0.4364], ["O", 0.1101, 0.8762, 0.6375], ["O", 0.5336, 0.4767, 0.4652], ["O", 0.2677, 0.2133, 0.975], ["O", 0.3746, 0.1768, 0.5448], ["O", 0.1696, 0.5621, 0.7814], ["O", 0.667, 0.9741, 0.6749], ["O", 0.1302, 0.3945, 0.947], ["O", 0.2639, 0.4161, 0.7213], ["Hf", 0.0131, 0.8527, 0.5801], ["O", 0.1126, 0.0291, 0.4382], ["Hf", 0.5081, 0.2543, 0.5923], ["O", 0.8884, 0.4253, 0.8713], ["O", 0.4886, 0.7244, 0.7907], ["O", 0.2645, 0.129, 0.6445], ["Hf", 0.7389, 0.0177, 0.6128], ["Hf", 0.6305, 0.7506, 0.6692], ["O", 0.7194, 0.2285, 0.6084], ["O", 0.5287, 0.0454, 0.6066], ["O", 0.5487, 0.8512, 0.4365], ["Hf", 0.0098, 0.8676, 0.7691], ["O", 0.5517, 0.3468, 0.9758], ["O", 0.9459, 0.1603, 0.9761], ["O", 0.9223, 0.4383, 0.7516], ["O", 0.1881, 0.5583, 0.6592], ["Hf", 0.3938, 0.5238, 0.7604], ["O", 0.1686, 0.5243, 0.8617], ["O", 0.3245, 0.4339, 0.4343], ["O", 0.7677, 0.2633, 0.4373], ["O", 0.8954, 0.4978, 0.6743], ["O", 0.71, 0.5984, 0.5578], ["O", 0.3578, 0.3886, 0.6046]]}, "structure_after_r2scan": {"lattice_angstrom": [[8.708, 4.354, 0.0], [-4.354, 8.708, 0.0], [0.0, 0.0, 31.593]], "sites_fractional": [["Si", 0.9801, 0.9915, 0.4099], ["Si", 0.2601, 0.0969, 0.4187], ["Si", 0.187, 0.3955, 0.4086], ["Si", 0.4797, 0.4868, 0.4168], ["Si", 0.4033, 0.8015, 0.413], ["Si", 0.6957, 0.8984, 0.4123], ["Si", 0.6223, 0.2082, 0.4151], ["Si", 0.9068, 0.3043, 0.4101], ["Si", 0.8319, 0.6144, 0.4144], ["Si", 0.1155, 0.7051, 0.4101], ["C", 0.2442, 0.2426, 0.3792], ["C", 0.3461, 0.9568, 0.3829], ["C", 0.4534, 0.6455, 0.3819], ["C", 0.5519, 0.3511, 0.3808], ["C", 0.6504, 0.0534, 0.3801], ["C", 0.7542, 0.7504, 0.3792], ["C", 0.8547, 0.457, 0.379], ["C", 0.946, 0.1489, 0.3777], ["C", 0.0495, 0.8494, 0.377], ["C", 0.1531, 0.5509, 0.377], ["Si", 0.0972, 0.197, 0.3435], ["Si", 0.2001, 0.9027, 0.3446], ["Si", 0.3037, 0.599, 0.3442], ["Si", 0.4002, 0.2967, 0.3455], ["Si", 0.4979, 0.0042, 0.3463], ["Si", 0.603, 0.6971, 0.3457], ["Si", 0.7009, 0.4038, 0.3453], ["Si", 0.7972, 0.1, 0.3438], ["Si", 0.9001, 0.7994, 0.3434], ["Si", 0.0013, 0.5023, 0.3433], ["C", 0.15, 0.05, 0.3101], ["C", 0.45, 0.15, 0.3101], ["C", 0.35, 0.45, 0.3101], ["C", 0.65, 0.55, 0.3101], ["C", 0.55, 0.85, 0.3101], ["C", 0.85, 0.95, 0.3101], ["C", 0.75, 0.25, 0.3101], ["C", 0.05, 0.35, 0.3101], ["C", 0.95, 0.65, 0.3101], ["C", 0.25, 0.75, 0.3101], ["Si", 0.0, 0.0, 0.2756], ["Si", 0.3, 0.1, 0.2756], ["Si", 0.2, 0.4, 0.2756], ["Si", 0.5, 0.5, 0.2756], ["Si", 0.4, 0.8, 0.2756], ["Si", 0.7, 0.9, 0.2756], ["Si", 0.6, 0.2, 0.2756], ["Si", 0.9, 0.3, 0.2756], ["Si", 0.8, 0.6, 0.2756], ["Si", 0.1, 0.7, 0.2756], ["C", 0.25, 0.25, 0.2412], ["C", 0.35, 0.95, 0.2412], ["C", 0.45, 0.65, 0.2412], ["C", 0.55, 0.35, 0.2412], ["C", 0.65, 0.05, 0.2412], ["C", 0.75, 0.75, 0.2412], ["C", 0.85, 0.45, 0.2412], ["C", 0.95, 0.15, 0.2412], ["C", 0.05, 0.85, 0.2412], ["C", 0.15, 0.55, 0.2412], ["Si", 0.1, 0.2, 0.2067], ["Si", 0.2, 0.9, 0.2067], ["Si", 0.3, 0.6, 0.2067], ["Si", 0.4, 0.3, 0.2067], ["Si", 0.5, 1.0, 0.2067], ["Si", 0.6, 0.7, 0.2067], ["Si", 0.7, 0.4, 0.2067], ["Si", 0.8, 0.1, 0.2067], ["Si", 0.9, 0.8, 0.2067], ["Si", 1.0, 0.5, 0.2067], ["C", 0.15, 0.05, 0.1723], ["C", 0.45, 0.15, 0.1723], ["C", 0.35, 0.45, 0.1723], ["C", 0.65, 0.55, 0.1723], ["C", 0.55, 0.85, 0.1723], ["C", 0.85, 0.95, 0.1723], ["C", 0.75, 0.25, 0.1723], ["C", 0.05, 0.35, 0.1723], ["C", 0.95, 0.65, 0.1723], ["C", 0.25, 0.75, 0.1723], ["Si", 0.0, 0.0, 0.1378], ["Si", 0.3, 0.1, 0.1378], ["Si", 0.2, 0.4, 0.1378], ["Si", 0.5, 0.5, 0.1378], ["Si", 0.4, 0.8, 0.1378], ["Si", 0.7, 0.9, 0.1378], ["Si", 0.6, 0.2, 0.1378], ["Si", 0.9, 0.3, 0.1378], ["Si", 0.8, 0.6, 0.1378], ["Si", 0.1, 0.7, 0.1378], ["C", 0.25, 0.25, 0.1034], ["C", 0.35, 0.95, 0.1034], ["C", 0.45, 0.65, 0.1034], ["C", 0.55, 0.35, 0.1034], ["C", 0.65, 0.05, 0.1034], ["C", 0.75, 0.75, 0.1034], ["C", 0.85, 0.45, 0.1034], ["C", 0.95, 0.15, 0.1034], ["C", 0.05, 0.85, 0.1034], ["C", 0.15, 0.55, 0.1034], ["Si", 0.1009, 0.2006, 0.0694], ["Si", 0.1993, 0.8982, 0.0693], ["Si", 0.2957, 0.5965, 0.0667], ["Si", 0.399, 0.2975, 0.068], ["Si", 0.5021, 0.9968, 0.0695], ["Si", 0.6003, 0.6986, 0.0689], ["Si", 0.7, 0.4007, 0.0688], ["Si", 0.7988, 0.1027, 0.0692], ["Si", 0.8995, 0.8024, 0.0689], ["Si", 0.0032, 0.5022, 0.0675], ["C", 0.1508, 0.0496, 0.0363], ["C", 0.4542, 0.1441, 0.0357], ["C", 0.3434, 0.4432, 0.0306], ["C", 0.6497, 0.5489, 0.034], ["C", 0.5505, 0.8471, 0.0347], ["C", 0.8477, 0.9545, 0.0354], ["C", 0.7502, 0.2531, 0.0341], ["C", 0.0528, 0.3488, 0.0336], ["C", 0.951, 0.6558, 0.0335], ["C", 0.2458, 0.7495, 0.0333], ["Si", 0.9959, 0.0159, 0.003], ["Si", 0.3078, 0.0792, 0.0034], ["Si", 0.2011, 0.3592, 0.9942], ["Si", 0.4994, 0.4952, 0.0003], ["Si", 0.4011, 0.7915, 0.0014], ["Si", 0.6998, 0.9015, 0.0015], ["Si", 0.6004, 0.1981, 0.0012], ["Si", 0.9007, 0.306, 0.0009], ["Si", 0.7997, 0.6054, 0.0013], ["Si", 0.0896, 0.7301, 0.9971], ["O", 0.9127, 0.4073, 0.5082], ["O", 0.0825, 0.2089, 0.5554], ["O", 0.0201, 0.6327, 0.5691], ["Hf", 0.4753, 0.0116, 0.6705], ["O", 0.3677, 0.6671, 0.727], ["O", 0.1072, 0.3114, 0.8198], ["Hf", 0.0419, 0.5169, 0.9094], ["O", 0.2475, 0.3993, 0.5175], ["O", 0.4675, 0.7834, 0.6576], ["O", 0.8404, 0.9465, 0.4366], ["O", 0.5613, 0.4032, 0.7349], ["O", 0.2939, 0.9224, 0.7046], ["O", 0.9856, 0.904, 0.8323], ["O", 0.6502, 0.0496, 0.9774], ["O", 0.9476, 0.0615, 0.64], ["Hf", 0.0668, 0.4131, 0.5458], ["Hf", 0.3139, 0.3105, 0.662], ["O", 0.7928, 0.1751, 0.7878], ["O", 0.9977, 0.0012, 0.7283], ["O", 0.9435, 0.4024, 0.6004], ["O", 0.5877, 0.332, 0.536], ["Hf", 0.7629, 0.4204, 0.7284], ["Hf", 0.7609, 0.0479, 0.7396], ["O", 0.0921, 0.6977, 0.7205], ["O", 0.7415, 0.596, 0.4554], ["O", 0.7497, 0.753, 0.9774], ["O", 0.7454, 0.4771, 0.7949], ["O", 0.0498, 0.3474, 0.435], ["Hf", 0.9057, 0.2721, 0.6485], ["Hf", 0.721, 0.4659, 0.5035], ["O", 0.36, 0.39, 0.8174], ["O", 0.6729, 0.5455, 0.6418], ["Hf", 0.1175, 0.031, 0.6752], ["O", 0.9737, 0.7092, 0.8874], ["Hf", 0.892, 0.3355, 0.8165], ["O", 0.4511, 0.6451, 0.9772], ["O", 0.5266, 0.1823, 0.4547], ["Hf", 0.2101, 0.0958, 0.5257], ["O", 0.3544, 0.9377, 0.9774], ["Hf", 0.4194, 0.3117, 0.4951], ["O", 0.2271, 0.874, 0.7871], ["Hf", 0.2647, 0.7204, 0.673], ["P", 0.2076, 0.4314, 0.8226], ["O", 0.9461, 0.6759, 0.8065], ["O", 0.8041, 0.862, 0.7635], ["Hf", 0.8284, 0.5761, 0.6013], ["O", 0.788, 0.2255, 0.701], ["O", 0.7241, 0.636, 0.7248], ["Hf", 0.0962, 0.4857, 0.7193], ["O", 0.8723, 0.931, 0.5643], ["O", 0.0411, 0.8803, 0.9768], ["Hf", 0.3987, 0.8454, 0.7598], ["P", 0.9184, 0.7713, 0.8475], ["O", 0.5411, 0.9896, 0.7384], ["O", 0.1748, 0.9084, 0.5434], ["O", 0.1015, 0.2515, 0.6752], ["O", 0.8206, 0.7689, 0.6284], ["O", 0.257, 0.751, 0.4367], ["O", 0.2867, 0.1577, 0.4674], ["Hf", 0.72, 0.6844, 0.7904], ["O", 0.7595, 0.7743, 0.848], ["O", 0.5031, 0.216, 0.6661], ["O", 0.1134, 0.642, 0.9561], ["O", 0.8552, 0.4584, 0.9753], ["O", 0.9809, 0.6593, 0.4366], ["O", 0.1339, 0.8475, 0.6384], ["O", 0.5357, 0.4684, 0.4661], ["O", 0.269, 0.2136, 0.9767], ["O", 0.3913, 0.1576, 0.5453], ["O", 0.1886, 0.5305, 0.7838], ["O", 0.695, 0.9478, 0.6755], ["O", 0.1327, 0.392, 0.9489], ["O", 0.2876, 0.3838, 0.7238], ["Hf", 0.0371, 0.8308, 0.5804], ["O", 0.113, 0.0297, 0.4388], ["Hf", 0.5297, 0.229, 0.5916], ["O", 0.9057, 0.4095, 0.8742], ["O", 0.5142, 0.6941, 0.7905], ["O", 0.2901, 0.1006, 0.6461], ["Hf", 0.7641, 0.9955, 0.6131], ["Hf", 0.6644, 0.7228, 0.6707], ["O", 0.7415, 0.2064, 0.6093], ["O", 0.5525, 0.0193, 0.6076], ["O", 0.5499, 0.85, 0.4367], ["Hf", 0.0351, 0.8414, 0.7688], ["O", 0.5518, 0.3465, 0.9771], ["O", 0.9473, 0.1584, 0.9775], ["O", 0.9548, 0.4001, 0.7576], ["O", 0.214, 0.5281, 0.6615], ["Hf", 0.414, 0.4939, 0.763], ["O", 0.1878, 0.5107, 0.864], ["O", 0.3256, 0.432, 0.4355], ["O", 0.7692, 0.2663, 0.4379], ["O", 0.914, 0.4629, 0.6814], ["O", 0.7212, 0.5907, 0.5509], ["O", 0.3853, 0.363, 0.607]]}, "definitions": "The barrier for holes is the channel's valence edge less the insulator's, and that for electrons is the insulator's conduction edge less the channel's. By our own rule, the glass's valence edge passes over one filled level for every 20 anions, which in oxides usually puts it 0.2 to 0.7 eV under the highest, and with nitrogen can put it further. Its conduction edge passes over up to as many empty levels that are spread over fewer than ten atoms.", "run_times": ["r²SCAN and HSE06 on the channel's crystal in our DFT code (8 atoms): 9 s on 16 vCPUs (AMD EPYC).", "melt, quench and vibrations of the glass with PET-MAD, 6 runs (110 atoms): 2,249 to 2,726 s each on 4 vCPUs (AMD EPYC).", "r²SCAN relaxation of the glass in our DFT code, 6 runs (110 atoms): 255 to 842 s each on 16 vCPUs (AMD EPYC).", "levels of the glass in our DFT code, once with HSE06 and twice with dielectric-dependent PBE0, 6 runs (110 atoms): 584 to 987 s each on 16 vCPUs (AMD EPYC, Intel Xeon).", "melt and quench of the insulator on the channel with PET-MAD, 10 runs (226 atoms): 1,140 to 4,640 s each on 16 vCPUs (AMD EPYC).", "r²SCAN relaxation of the stack in our DFT code, 10 runs (226 atoms): 101 to 424 s each on 16 vCPUs (AMD EPYC, Intel Xeon)."]}